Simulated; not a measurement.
{"formula": "CoNi2RhIr", "space_group": "P2_1/m", "property": "magnetic moments under pressure", "method": {"name": "r²SCAN, from cells of slightly less and more volume with the shape and atoms relaxed, at 0 K", "program": "dft", "known_error": "In our tests of r²SCAN on three strongly magnetic metals, the net moment's fall with pressure was within 12% of the measured one in two of them, but three times too small in YFe₂, and in 29 crystals whose d ln m/d ln V was 1 or more, another meta-GGA found no magnetic order in half, and typically differed by a factor of two in the rest."}, "notes": ["The values leave out spin–orbit coupling.", "The remaining notes are on the crystal's structure and ground state.", "r²SCAN puts the magnetic metals Cr, Fe and Co too low in energy beside many of their compounds, so one that has been made can seem unstable, most of all where that element is among its competing phases.", "r²SCAN can give a metal moments that are too large, or that the real one lacks, and can choose the wrong order."], "values": {"log_moment_slope_with_log_volume": 1.61, "hydrostatic_bulk_modulus_GPa": 239}, "structure": {"cell": {"a": 5.598, "b": 3.721, "c": 5.859, "beta": 91.38}, "sites": [["Co", "2e", 0.1396, 0.25, 0.0449], ["Ni", "2e", 0.7606, 0.25, 0.2502], ["Ni", "2e", 0.9567, 0.25, 0.6551], ["Rh", "2e", 0.338, 0.25, 0.4501], ["Ir", "2e", 0.553, 0.25, 0.8521]], "relaxed_in": "r²SCAN", "starting_structure": "a calculated one from the Alexandria database"}, "ground_state": {"method": "r²SCAN", "program": "dft", "energy_above_hull_meV_per_atom": 43, "magnetic_order": "ferromagnetic"}, "notes_on_the_results": {"notes": ["With 2% less and more volume (steps of 0.02 in ln V), and the shape and atoms relaxed, in the same magnetic order, the pressure changes by +5.02 and −4.54 GPa, which is a bulk modulus of 239 GPa. Each 1% of volume changes a by 0.35%, b by 0.34% and c by 0.31%, and the angles too.", "The integral of the spin density's size, which is 1.07 μB per atom, changes by −3.28% when squeezed and by +3.17% when stretched, so d ln m/d ln V is 1.61. The net moment changes by −0.149 and +0.144 μB per formula unit."]}, "run_times": {"this_property": ["r²SCAN relaxation in a fixed cell, 7 runs (10 atoms, 720 k-points, spin-polarised): from 35 s (2 steps) to 44 s (4 steps) on 16 vCPUs (AMD EPYC), summing to 4.5 min."]}}